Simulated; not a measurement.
{"material": "CuAu(101) on HfO₂(111) (baddeleyite structure)", "family": "metal films on oxides and halides", "design": {"metal": "CuAu(101)", "substrate": "HfO2(111)"}, "interface": "CuAu(101) on HfO₂(111) (baddeleyite structure)", "metal_structure": "L1₀", "model": "A clean film on a clean face, at 0 K. It is strained to a common cell with at least six of its atoms to a layer, and never to a smaller one or a multiple of that, even where the two lattices match, so it usually meets the face at many different sites. The work of adhesion is the work to part them, or twice the metal's surface energy if that is less. The contact angle follows from it by the Young–Dupré equation.", "method": "r²SCAN+rVV10 with PAW at 450 eV, in the DFT code. The learned potential PET-MAD searched for the face's reconstruction and the film's placing, and DFT relaxed the lowest that it found, with the ceramic's lower half held and the film's outer layers rigid. There is no dipole correction. Each material's crystal and surface energy, and an insulator's band edges, were calculated once beforehand, and aren't among this design's timed runs.", "check_against_measurements": {"summary": "The work of adhesion was compared with published wetting, mostly read at second hand (Harding 1970, Ogino 1973, Li 1992, Gladkikh 2015, and others). Nearly all is of liquid drops, whose works were divided by 0.78, the median ratio of the liquids' measured tensions to the calculated surface energies. On 46 pairs, changes were 0.73 J/m² off, against 0.84 for predicting none, but changes of substrate alone were no better than predicting none, and Fe, Co and Ni on silica came out about 1 J/m² too low. So the least change is supported only for a change of metal. A single contact angle, fitted to all pairs, does better, at 0.60. Pairs that reacted in the laboratory were left out, though some are allowed here, such as Ti on MgO. The angle was not scored, and the height and the barrier are unchecked. Three pairs that were found later, on Y₂O₃ and BaTiO₃, were missed by 0.4 to 0.6 J/m², and leave those figures nearly as they are. Only 16 of the listed crystals were compared, so the rest are unchecked, as are films of Sb, Bi and compounds.", "properties": {"work of adhesion": {"bar": "missed, with an error in a change of 0.73 J/m² where at most 0.45 was allowed, and 73% of signs right where 80% were needed", "least_change_taken_as_resolved": "0.8 J/m²"}}, "failed": {"a work of adhesion's change between two substrates": "an error in a change of 0.68 J/m², against a bar of 0.45 and 0.60 for predicting no change"}}, "known_limit": "The work to part is the strained film's, while the metal's surface energy is the unstrained one. The contact angle, the cap on the work of adhesion and any interface energy therefore mix the two, and may be biased where the strain changes the film's area by over 5%, as it does in this cell. The size of that bias wasn't calculated.", "warnings": ["The film is perfectly ordered, and none of its elements is let gather at a face. Its contact angle is only formal."], "work_of_adhesion_J_per_m2": 0.87, "work_to_part_J_per_m2": 0.87, "work_to_part_before_sides_relax_J_per_m2": 1.08, "work_to_part_by_PET_MAD_J_per_m2": 0.46, "given_back_as_sides_relax_J_per_m2": {"film": 0.08, "ceramic": 0.12}, "contact_angle_degrees": 112, "metal_surface_energy_J_per_m2": 1.41, "ceramic_surface_energy_mean_of_both_faces_J_per_m2": 1.7, "first_layer_above_highest_ceramic_atom_angstrom": 1.89, "first_layer_to_nearest_ceramic_atom": {"Au–O": {"least_angstrom": 2.26, "mean_angstrom": 2.78, "film_atoms": 7, "film_atoms_near_the_least": 3, "near_means_within_angstrom": 0.35}, "Au–Hf": {"least_angstrom": 3.04, "mean_angstrom": 3.27, "film_atoms": 7, "film_atoms_near_the_least": 5, "near_means_within_angstrom": 0.35}, "Cu–O": {"least_angstrom": 1.97, "mean_angstrom": 2.63, "film_atoms": 7, "film_atoms_near_the_least": 3, "near_means_within_angstrom": 0.35}, "Cu–Hf": {"least_angstrom": 3.18, "mean_angstrom": 3.34, "film_atoms": 7, "film_atoms_near_the_least": 6, "near_means_within_angstrom": 0.35}}, "in_the_top_angstrom_of_a_cell_of_the_bare_face": "4 O and 1 Hf", "area_angstrom2": 97.4, "film_principal_strains": [0.0644, 0.0128], "angle_as_laid_between_film_shortest_in_plane_bond_and_face_shortest_repeat_degrees": 19.7, "k_mesh": [4, 2, 1], "electron_barrier_with_HSE06_edges_eV": 2.07, "ceramic_HSE06_gap_on_its_mesh_eV": 5.71, "barrier_range_over_the_middle_atoms_eV": 1.07, "barrier_definition": "The bulk's HSE06 conduction edge, lined up on the electrostatic potential at the slab's middle atoms, less the slab's r²SCAN+rVV10 Fermi level. The range is the span of those atoms' line-ups. That span is between single sites of a thin, relaxed slab, and isn't the mean's error. In 173 test designs the innermost atoms alone moved the mean by at most about 0.25 eV.", "bulk_HSE06_and_r2SCAN_edges_seconds_on_16_CPUs": 60, "crystals": ["HfO₂ is indexed in P21/c, with a = 5.092 Å, b = 5.184 Å, c = 5.259 Å, β = 99.3°, as DFT relaxed it.", "CuAu is indexed in P4/mmm, with a = 2.845 Å, c = 3.533 Å, as DFT relaxed it. It started from the Crystallography Open Database's entry 9004223, which PET-MAD relaxed first."], "structure_relaxed_by_PET_MAD": {"cell_angstrom": [[-3.101, 6.702, 0.0], [-11.432, -6.702, 0.0], [0.0, 0.0, 27.368]], "elements": ["O", "O", "O", "O", "O", "O", "O", "O", "Hf", "Hf", "Hf", "Hf", "Hf", "Hf", "Hf", "Hf", "O", "O", "O", "O", "O", "O", "O", "O", "O", "O", "O", "O", "O", "O", "O", "O", "Hf", "Hf", "Hf", "Hf", "Hf", "Hf", "Hf", "Hf", "O", "O", "O", "O", "O", "O", "O", "O", "O", "O", "O", "O", "O", "O", "O", "O", "Hf", "Hf", "Hf", "Hf", "Hf", "Hf", "Hf", "Hf", "O", "O", "O", "O", "O", "O", "O", "O", "Cu", "Cu", "Cu", "Cu", "Cu", "Cu", "Cu", "Au", "Au", "Au", "Au", "Au", "Au", "Au", "Cu", "Cu", "Cu", "Cu", "Cu", "Cu", "Cu", "Au", "Au", "Au", "Au", "Au", "Au", "Au", "Cu", "Cu", "Cu", "Cu", "Cu", "Cu", "Cu", "Au", "Au", "Au", "Au", "Au", "Au", "Au", "Cu", "Cu", "Cu", "Cu", "Cu", "Cu", "Cu", "Au", "Au", "Au", "Au", "Au", "Au", "Au"], "positions_angstrom": [[-3.96, 3.54, 5.5], [-8.126, -3.162, 5.5], [-8.328, 2.864, 5.762], [-12.493, -3.838, 5.762], [-3.152, -1.296, 5.832], [-10.419, -1.296, 5.832], [-6.62, -0.48, 6.024], [-13.886, -0.48, 6.024], [-4.305, 5.24, 6.432], [-8.47, -1.462, 6.432], [-4.905, -1.871, 6.506], [-12.171, -1.871, 6.506], [-2.942, 2.302, 6.684], [-10.209, 2.302, 6.684], [-6.9, 1.568, 6.77], [-11.066, -5.134, 6.77], [-1.537, 0.674, 7.08], [-8.804, 0.674, 7.08], [-4.849, 1.566, 7.152], [-9.015, -5.136, 7.152], [-2.656, 4.088, 7.614], [-6.821, -2.614, 7.614], [-6.973, 3.426, 7.744], [-11.138, -3.276, 7.744], [-4.659, -0.916, 8.302], [-11.925, -0.916, 8.302], [-4.828, 5.121, 8.471], [-8.993, -1.581, 8.471], [-6.836, 0.906, 8.705], [-11.001, -5.796, 8.705], [-2.926, 1.838, 8.887], [-10.193, 1.838, 8.887], [-4.829, 0.87, 9.251], [-12.096, 0.87, 9.251], [-1.436, 0.379, 9.336], [-8.703, 0.379, 9.336], [-6.686, 4.411, 9.484], [-10.852, -2.291, 9.484], [-3.271, 3.913, 9.609], [-7.437, -2.771, 9.608], [-5.123, 2.964, 9.979], [-9.303, -3.757, 9.949], [-5.435, -2.83, 10.156], [-12.697, -2.838, 10.178], [-3.304, -0.345, 10.359], [-10.536, -0.361, 10.38], [-3.443, 5.711, 10.516], [-7.61, -0.974, 10.545], [-1.156, 1.354, 11.125], [-8.405, 1.355, 11.14], [-5.428, 0.784, 11.299], [-12.709, 0.702, 11.223], [-3.249, 3.243, 11.753], [-7.426, -3.418, 11.695], [-6.574, 4.085, 11.784], [-10.716, -2.611, 11.784], [-8.503, 3.203, 12.108], [-12.624, -3.533, 12.119], [-5.11, 2.587, 12.211], [-9.295, -4.176, 12.095], [-0.047, -0.073, 12.306], [-7.317, -0.039, 12.341], [-3.794, -0.493, 12.371], [-11.055, -0.524, 12.404], [-5.645, -1.412, 12.702], [-12.932, -1.424, 12.709], [-1.838, -0.67, 12.921], [-9.072, -0.654, 13.087], [-7.097, 1.927, 13.176], [-11.108, -4.829, 13.048], [-4.063, 1.216, 13.398], [-11.28, 1.259, 13.237], [-7.601, 2.315, 15.163], [-13.98, -2.489, 15.358], [-18.635, -1.699, 15.408], [-8.785, -0.87, 15.125], [-13.312, 0.232, 15.463], [-14.82, -5.311, 15.253], [-12.484, 3.253, 15.426], [-16.586, -3.311, 15.296], [-11.399, -1.642, 15.376], [-15.985, -0.546, 15.38], [-17.603, -6.642, 15.436], [-10.751, 1.25, 15.468], [-12.18, -4.404, 15.358], [-9.835, 3.963, 15.3], [-17.437, -4.868, 17.41], [-12.161, -2.962, 17.53], [-16.748, -1.966, 17.523], [-6.777, -1.142, 17.55], [-11.392, -0.091, 17.539], [-15.993, 0.909, 17.496], [-10.606, 2.77, 17.532], [-19.389, -3.042, 17.5], [-14.103, -1.046, 17.55], [-15.538, -6.759, 17.461], [-8.628, 0.845, 17.33], [-13.322, 1.865, 17.512], [-14.836, -3.919, 17.501], [-9.433, -1.936, 17.513], [-8.772, 2.421, 19.652], [-14.862, -2.366, 19.652], [-19.458, -1.408, 19.652], [-9.52, -0.451, 19.652], [-14.115, 0.506, 19.652], [-15.609, -5.238, 19.652], [-10.267, -3.323, 19.652], [-17.533, -3.323, 19.652], [-12.191, -1.408, 19.652], [-16.786, -0.451, 19.652], [-6.848, 0.506, 19.652], [-11.444, 1.464, 19.652], [-12.938, -4.281, 19.652], [-10.697, 4.336, 19.652], [-18.397, -4.657, 21.868], [-13.054, -2.743, 21.868], [-17.65, -1.785, 21.868], [-7.712, -0.828, 21.868], [-12.307, 0.13, 21.868], [-13.801, -5.615, 21.868], [-11.56, 3.002, 21.868], [-8.889, 3.959, 21.868], [-14.978, -0.828, 21.868], [-16.472, -6.572, 21.868], [-9.636, 1.087, 21.868], [-14.231, 2.045, 21.868], [-15.725, -3.7, 21.868], [-10.383, -1.785, 21.868]]}, "structure_relaxed_by_DFT": {"cell_angstrom": [[-3.101, 6.702, 0.0], [-11.432, -6.702, 0.0], [0.0, 0.0, 27.368]], "elements": ["O", "O", "O", "O", "O", "O", "O", "O", "Hf", "Hf", "Hf", "Hf", "Hf", "Hf", "Hf", "Hf", "O", "O", "O", "O", "O", "O", "O", "O", "O", "O", "O", "O", "O", "O", "O", "O", "Hf", "Hf", "Hf", "Hf", "Hf", "Hf", "Hf", "Hf", "O", "O", "O", "O", "O", "O", "O", "O", "O", "O", "O", "O", "O", "O", "O", "O", "Hf", "Hf", "Hf", "Hf", "Hf", "Hf", "Hf", "Hf", "O", "O", "O", "O", "O", "O", "O", "O", "Cu", "Cu", "Cu", "Cu", "Cu", "Cu", "Cu", "Au", "Au", "Au", "Au", "Au", "Au", "Au", "Cu", "Cu", "Cu", "Cu", "Cu", "Cu", "Cu", "Au", "Au", "Au", "Au", "Au", "Au", "Au", "Cu", "Cu", "Cu", "Cu", "Cu", "Cu", "Cu", "Au", "Au", "Au", "Au", "Au", "Au", "Au", "Cu", "Cu", "Cu", "Cu", "Cu", "Cu", "Cu", "Au", "Au", "Au", "Au", "Au", "Au", "Au"], "positions_angstrom": [[-3.96, 3.54, 5.5], [-8.126, -3.162, 5.5], [-8.328, 2.864, 5.762], [-12.493, -3.838, 5.762], [-3.152, -1.296, 5.832], [-10.419, -1.296, 5.832], [-6.62, -0.48, 6.024], [-13.886, -0.48, 6.024], [-4.305, 5.24, 6.432], [-8.47, -1.462, 6.432], [-4.905, -1.871, 6.506], [-12.171, -1.871, 6.506], [-2.942, 2.302, 6.684], [-10.209, 2.302, 6.684], [-6.9, 1.568, 6.77], [-11.066, -5.134, 6.77], [-1.537, 0.674, 7.08], [-8.804, 0.674, 7.08], [-4.849, 1.566, 7.152], [-9.015, -5.136, 7.152], [-2.656, 4.088, 7.614], [-6.821, -2.614, 7.614], [-6.973, 3.426, 7.744], [-11.138, -3.276, 7.744], [-4.659, -0.916, 8.302], [-11.925, -0.916, 8.302], [-4.828, 5.121, 8.471], [-8.993, -1.581, 8.471], [-6.836, 0.906, 8.705], [-11.001, -5.796, 8.705], [-2.926, 1.838, 8.887], [-10.193, 1.838, 8.887], [-4.829, 0.87, 9.251], [-12.096, 0.87, 9.251], [-1.436, 0.379, 9.336], [-8.703, 0.379, 9.336], [-6.686, 4.411, 9.484], [-10.852, -2.291, 9.484], [-3.269, 3.906, 9.623], [-7.431, -2.774, 9.62], [-5.128, 2.962, 9.956], [-9.306, -3.754, 9.938], [-5.434, -2.833, 10.132], [-12.698, -2.833, 10.158], [-3.3, -0.343, 10.342], [-10.538, -0.359, 10.366], [-3.446, 5.708, 10.5], [-7.609, -0.981, 10.527], [-1.134, 1.369, 11.09], [-8.382, 1.362, 11.102], [-5.418, 0.779, 11.276], [-12.708, 0.707, 11.201], [-3.241, 3.212, 11.721], [-7.415, -3.453, 11.668], [-6.569, 4.077, 11.748], [-10.722, -2.618, 11.749], [-8.492, 3.197, 12.103], [-12.621, -3.531, 12.123], [-5.105, 2.586, 12.229], [-9.293, -4.175, 12.095], [-0.032, -0.071, 12.287], [-7.293, -0.042, 12.328], [-3.8, -0.508, 12.354], [-11.056, -0.542, 12.404], [-5.651, -1.427, 12.64], [-12.958, -1.434, 12.664], [-1.833, -0.65, 12.867], [-9.066, -0.644, 13.012], [-7.087, 1.917, 13.136], [-11.102, -4.836, 13.022], [-4.061, 1.187, 13.368], [-11.292, 1.239, 13.209], [-7.521, 2.325, 15.115], [-13.905, -2.505, 15.253], [-18.587, -1.725, 15.352], [-8.744, -0.958, 15.004], [-13.245, 0.162, 15.396], [-14.727, -5.262, 15.165], [-12.398, 3.219, 15.35], [-16.523, -3.302, 15.158], [-11.326, -1.689, 15.268], [-15.942, -0.552, 15.27], [-17.645, -6.692, 15.364], [-10.709, 1.204, 15.397], [-12.133, -4.421, 15.272], [-9.776, 3.906, 15.181], [-17.415, -4.852, 17.302], [-12.16, -2.968, 17.429], [-16.774, -1.979, 17.402], [-6.744, -1.196, 17.476], [-11.404, -0.124, 17.441], [-16.003, 0.907, 17.385], [-10.574, 2.751, 17.437], [-19.4, -3.067, 17.398], [-14.151, -1.062, 17.438], [-15.541, -6.74, 17.32], [-8.58, 0.799, 17.191], [-13.326, 1.847, 17.386], [-14.846, -3.905, 17.386], [-9.451, -1.95, 17.406], [-8.84, 2.426, 19.511], [-14.93, -2.361, 19.511], [-19.525, -1.404, 19.511], [-9.587, -0.446, 19.511], [-14.183, 0.511, 19.511], [-15.677, -5.234, 19.511], [-10.334, -3.319, 19.511], [-17.601, -3.319, 19.511], [-12.258, -1.404, 19.511], [-16.854, -0.446, 19.511], [-6.916, 0.511, 19.511], [-11.511, 1.468, 19.511], [-13.006, -4.276, 19.511], [-10.764, 4.341, 19.511], [-18.464, -4.653, 21.727], [-13.122, -2.738, 21.727], [-17.717, -1.78, 21.727], [-7.779, -0.823, 21.727], [-12.375, 0.134, 21.727], [-13.869, -5.61, 21.727], [-11.628, 3.007, 21.727], [-8.956, 3.964, 21.727], [-15.046, -0.823, 21.727], [-16.54, -6.568, 21.727], [-9.703, 1.092, 21.727], [-14.299, 2.049, 21.727], [-15.793, -3.695, 21.727], [-10.45, -1.78, 21.727]]}, "run_times": ["search of a film's placings with PET-MAD (128 atoms): 218 s on 16 vCPUs (AMD EPYC).", "r²SCAN+rVV10 relaxation of a slab, 5 runs (56 to 128 atoms): 61 to 558 s each on 16 vCPUs (AMD EPYC, Intel Xeon).", "r²SCAN+rVV10 levels of a slab (128 atoms): 159 s on 16 vCPUs (AMD EPYC)."]}